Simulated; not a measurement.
{"subject": "a clean grain boundary", "material": "Mo (bcc)", "boundary": "Σ87 (11 -7 2)[11-2] symmetric tilt boundary", "method": "Plane-wave PAW DFT in our DFT code, at 0 K, without vibrations or spin–orbit coupling. The cell is a periodic bicrystal of 104 atoms, with two equivalent boundaries about 13 Å apart. r²SCAN relaxed its atoms (to 0.01 eV/Å, from a shaken start in place of the program's test for saddles) and its third vector, with the other two held at r²SCAN's bulk lattice. The boundary's energy is the bicrystal's excess over the perfect crystal, on the same k-points in the plane. The work of separation is the energy to part one boundary into two faces in the same repeat, so it has no plastic work and no larger reconstruction. The faces are as the cut leaves them, and may keep part of the boundary. r²SCAN relaxed the faces on a coarser mesh, and their energy is on the bicrystal's. The values in PBEsol and RPBE are single points on r²SCAN's structures, scaled evenly to each method's own bulk volume. The bicrystal's mesh has 54 k-points, a Gaussian smearing of 0.15 eV is extrapolated to none, and the smooth cutoff's middle is 450 eV in r²SCAN, 450 eV in PBEsol and 450 eV in RPBE. The search for lower electronic states was on for these energies.", "search": "Potentials only proposed the structures. 973 trials, many with annealing, varied the grains' slide and the boundary's number of atoms, in repeats of up to 2 coincidence cells. Most ran on the learned potential NEP89, and the learned potential PET-MAD ranked the best. The first two searches, which were independent, ended on the same energy. r²SCAN relaxed 4 candidates, and this is the lowest that ended soundly, or the simplest within 0.003 J/m² plus 0.7% of it. The cut is the weakest that the potential found among 102 flat and wavy ones, with the two weakest compared in r²SCAN.", "lab_check": "This sort missed its lab check, of clean boundaries in metals. The median of three of our higher-energy boundaries stood for a polycrystal. The energies were measured hot, and ours are at 0 K. Works of separation are unchecked.", "our_tests": "These are of samples from all our crystals. Of 62 boundaries searched again, about three times as long and from other seeds, 4 fell by 3 to 5% in energy and no other by over 1%. In 30, grains 1.7 times as thick changed the energy by 1.3% on average (at most 6.5%), and the excess volume by 0.03 Å (10% of its mean). Relaxing 13 again, with no symmetry and the program's own tolerances and test for saddles, left 12 within 0.5%, while one grain of the other transformed. On six, VASP's r²SCAN was within 3% of our DFT code's in the work of separation, and in the energy within 4%, or 0.003 J/m² for a twin of 0.02.", "geometry": {"relation": "The upper grain is the lower one turned by 180° about the boundary's normal.", "disorientation_deg": 30.4, "lower_grain's_directions": {"x": "[11-2]", "y": "[243]"}, "r²SCAN_lattice_constants_A": [3.151, 3.151, 3.151], "in_series": ["symmetric tilt about [11-2], at 30.4° (the tilt angle, which is 0° on (1-10))"]}, "boundary_energy_J_m2": {"r²SCAN": 2.206, "PBEsol": 2.174, "RPBE": 1.981}, "work_of_separation_J_m2": {"r²SCAN": 4.42, "PBEsol": 4.69, "RPBE": 3.8}, "agreement": "The methods agree on the sign of the boundary's energy, and span 10% of r²SCAN's value. The methods agree on the sign of the work of separation, and span 20% of r²SCAN's value.", "r²SCAN_form": {"about": "A bond joins atoms within 3.8 Å. An atom is disturbed if its nearest shells, of twelve or more atoms, lie, as a root mean square, over a tenth of the shortest bond from their places in either grain. A hole's radius is the distance from its middle to the nearest nucleus. Counts are for one boundary.", "excess_volume_A3_per_A2": 0.29, "repeat_in_coincidence_cells": 1, "repeat's_area_A2": 65.5, "the_boundary's_plane_is": "a glide plane", "disturbed_atoms_per_nm2": 33.6, "net_bonds_missing_per_nm2": 6.1, "bonds_cut_in_separation_per_nm2": 58.0, "shortest_distances_A": {"bicrystal": {"Mo–Mo": 2.39}, "bulk": {"Mo–Mo": 2.73}}, "roomiest_hole's_radius_A": {"bicrystal": 2.2, "bulk": 1.76}}, "r²SCAN_sites": {"about": "The 12 most disturbed of the boundary's unlike sites, and then the bulk's.", "columns": ["element", "height_over_the_boundary_A", "in_each_repeat", "bonds", "shortest_bond_A", "mean_bond_A", "voronoi_volume_A3", "bader_charge_e"], "rows": [["Mo", 0.56, 2, 12, 2.39, 2.88, 15.6, -0.17], ["Mo", 0.61, 2, 12, 2.52, 2.88, 16.1, -0.18], ["Mo", 0.66, 2, 14, 2.63, 3.0, 17.2, 0.05], ["Mo", 1.03, 2, 16, 2.66, 3.15, 18.2, 0.1], ["Mo", 0.92, 2, 15, 2.63, 3.04, 17.2, 0.1], ["Mo", 1.65, 2, 13, 2.39, 2.92, 15.6, -0.11], ["Mo", 1.73, 2, 14, 2.52, 2.99, 16.5, -0.02], ["Mo", 2.39, 2, 13, 2.55, 2.93, 16.7, -0.01], ["Mo", 1.88, 2, 14, 2.7, 2.98, 17.1, 0.07], ["Mo", 2.7, 2, 13, 2.57, 2.88, 15.5, -0.06], ["Mo", 2.24, 2, 14, 2.49, 2.95, 16.1, 0.03], ["Mo", 2.91, 2, 14, 2.67, 2.9, 15.5, 0.03], ["Mo", "bulk", null, 14, 2.73, 2.91, 15.6, 0.0]]}, "r²SCAN_other_forms": [{"repeat_in_coincidence_cells": 1, "boundary_energy_J_m2": 2.257, "excess_volume_A3_per_A2": 0.27}, {"repeat_in_coincidence_cells": 2, "boundary_energy_J_m2": 2.29, "excess_volume_A3_per_A2": 0.28}], "r²SCAN_structure": {"about": "The relaxed bicrystal, in Cartesian Å. One boundary lies at z = 12.71, and the other at about 0.", "cell": [[7.718, 0.0, 0.0], [3.859, 8.484, 0.0], [0.0, 0.0, 25.43]], "atoms": ["Mo 6.85 5.09 0.56", "Mo 9.52 6.03 0.61", "Mo 4.37 6.87 0.66", "Mo 6.82 7.80 0.92", "Mo 5.47 0.19 1.03", "Mo 7.91 1.15 1.65", "Mo 2.82 1.99 1.73", "Mo 5.39 2.85 1.88", "Mo 8.07 3.72 2.24", "Mo 2.94 4.60 2.39", "Mo 5.48 5.48 2.70", "Mo 8.09 6.39 2.91", "Mo 10.63 7.25 3.13", "Mo 5.48 8.10 3.37", "Mo 4.18 0.50 3.56", "Mo 6.71 1.38 3.86", "Mo 1.62 2.27 4.10", "Mo 4.18 3.15 4.32", "Mo 6.76 4.02 4.57", "Mo 9.34 4.91 4.81", "Mo 4.18 5.77 5.04", "Mo 6.77 6.66 5.28", "Mo 9.34 7.54 5.53", "Mo 4.19 8.41 5.76", "Mo 2.90 0.80 5.99", "Mo 5.46 1.68 6.24", "Mo 8.05 2.56 6.48", "Mo 2.89 3.44 6.72", "Mo 5.46 4.32 6.95", "Mo 8.03 5.19 7.19", "Mo 2.88 6.06 7.43", "Mo 5.46 6.95 7.67", "Mo 8.03 7.82 7.91", "Mo 6.75 0.22 8.14", "Mo 1.61 1.10 8.39", "Mo 4.17 1.97 8.61", "Mo 6.79 2.86 8.85", "Mo 9.32 3.74 9.16", "Mo 4.16 4.62 9.35", "Mo 6.73 5.48 9.58", "Mo 9.27 6.33 9.80", "Mo 4.17 7.25 10.01", "Mo 6.71 8.13 10.32", "Mo 5.43 0.52 10.48", "Mo 8.12 1.39 10.84", "Mo 2.97 2.25 10.99", "Mo 5.60 3.09 11.07", "Mo 8.04 4.06 11.69", "Mo 2.83 4.93 11.80", "Mo 5.28 5.86 12.06", "Mo 7.84 6.70 12.11", "Mo 10.52 7.64 12.16", "Mo 4.73 3.39 13.27", "Mo 2.05 2.46 13.32", "Mo 7.21 1.62 13.37", "Mo 4.76 0.69 13.63", "Mo 6.11 8.30 13.74", "Mo 3.67 7.34 14.36", "Mo 8.76 6.49 14.44", "Mo 6.19 5.63 14.59", "Mo 3.50 4.76 14.95", "Mo 8.64 3.89 15.11", "Mo 6.10 3.00 15.42", "Mo 3.49 2.09 15.63", "Mo 0.94 1.24 15.85", "Mo 6.09 0.38 16.08", "Mo 7.39 7.98 16.27", "Mo 4.86 7.10 16.58", "Mo 9.96 6.22 16.82", "Mo 7.40 5.34 17.04", "Mo 4.82 4.46 17.29", "Mo 2.24 3.58 17.52", "Mo 7.39 2.71 17.76", "Mo 4.81 1.82 18.00", "Mo 2.24 0.95 18.24", "Mo 7.39 0.07 18.48", "Mo 8.68 7.68 18.71", "Mo 6.12 6.80 18.95", "Mo 3.53 5.92 19.19", "Mo 8.68 5.04 19.44", "Mo 6.12 4.17 19.67", "Mo 3.55 3.29 19.90", "Mo 8.70 2.42 20.15", "Mo 6.11 1.53 20.39", "Mo 3.55 0.67 20.62", "Mo 4.83 8.27 20.86", "Mo 9.97 7.39 21.11", "Mo 7.41 6.51 21.33", "Mo 4.78 5.62 21.57", "Mo 2.26 4.75 21.87", "Mo 7.41 3.86 22.06", "Mo 4.85 3.01 22.30", "Mo 2.30 2.15 22.52", "Mo 7.41 1.24 22.73", "Mo 4.87 0.36 23.04", "Mo 6.14 7.97 23.19", "Mo 3.46 7.09 23.55", "Mo 8.60 6.23 23.70", "Mo 5.98 5.39 23.78", "Mo 3.54 4.43 24.40", "Mo 8.74 3.56 24.51", "Mo 6.30 2.62 24.77", "Mo 3.73 1.78 24.82", "Mo 1.06 0.85 24.87"]}, "run_times": ["search for the boundary's low forms, on the learned potential NEP89 (in LAMMPS) and the learned potential PET-MAD, 2 runs: 436 to 463 s each on 16 vCPUs (AMD EPYC).", "r²SCAN relaxation of the bulk, in our DFT code (1 atoms): 12 s on 16 vCPUs (AMD EPYC).", "r²SCAN relaxation of one form of the boundary, with single points of it and of the perfect crystal, in our DFT code, 3 runs (104 to 106 atoms): 625 to 1,069 s each on 16 vCPUs (AMD EPYC).", "r²SCAN relaxation of one form of the boundary, with single points of it and of the perfect crystal, in our DFT code (212 atoms): 540 s on 32 vCPUs (AMD EPYC).", "r²SCAN single points of the bicrystal and the perfect crystal, in our DFT code, 3 runs (104 to 212 atoms): 954 to 2,714 s each on 32 vCPUs (AMD EPYC, Intel Xeon).", "search for the weakest cut, on the learned potential PET-MAD (104 atoms): 77 s on 16 vCPUs (AMD EPYC).", "r²SCAN relaxation and single point of the cleaved cell, in our DFT code, 2 runs (104 atoms): 1,288 to 1,692 s each on 32 vCPUs (AMD EPYC).", "PBEsol relaxation of the bulk, in our DFT code (1 atoms): 13 s on 16 vCPUs (AMD EPYC).", "PBEsol single points of the bicrystal and the perfect crystal, in our DFT code (104 atoms): 1,531 s on 16 vCPUs (AMD EPYC).", "PBEsol single point of the cleaved cell, in our DFT code (104 atoms): 432 s on 32 vCPUs (Intel Xeon).", "RPBE relaxation of the bulk, in our DFT code (1 atoms): 13 s on 16 vCPUs (AMD EPYC).", "RPBE single points of the bicrystal and the perfect crystal, in our DFT code, in which at least one calculation stopped for want of memory: 773 s on 16 vCPUs (AMD EPYC).", "RPBE single points of the bicrystal and the perfect crystal, in our DFT code (104 atoms): 782 s on 32 vCPUs (AMD EPYC).", "RPBE single point of the cleaved cell, in our DFT code (104 atoms): 828 s on 32 vCPUs (Intel Xeon)."]}